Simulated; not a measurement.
{"property": "capture of carriers at a defect's level", "host": "wurtzite AlN", "formula": "AlN", "space_group": "P6_3mc", "defect": "Zr on a site of Al next to Zr on a site of Al", "symbol": "Zr_Al–Zr_Al", "level": "(-1/-2)", "series": ["Capture at the levels of Zr_Al–Zr_Al in wurtzite AlN", "Capture at the (-1/-2) level of Zr_Al in wurtzite AlN, alone and with a neighbouring defect"], "method": "Every value is calculated by DFT, and not measured, in our plane-wave PAW DFT code. Each is under its method's name: the screened hybrid HSE06; DD-r²SCAN, which is r²SCAN with a share of 1/ε∞ = 0.236 of unscreened exact exchange; the middle-range hybrid HISS; or plain r²SCAN, whose gap is too narrow. The cell has 160 sites, on r²SCAN's lattice, with one mean-value k-point and smooth cutoffs centred on 480 eV (HSE06 and HISS) and 510 eV (DD-r²SCAN and r²SCAN). Each charge's start came from a search of many sites, shapes and spins in r²SCAN and HSE06, on an earlier build. HSE06 relaxed those starts. To find two states that a downhill path joins, one charge's structure is then given the other charge and relaxed. Each method relaxed both states at those spins, and followed each along the line through the minima, with closed shells kept unpolarised. Lower electronic states were searched for at both minima's structures, and not at the other points. The points take a looser SCF tolerance than the default, which moved a test's energy by under 0.2 meV. Where the carrier leaves its orbital on the defect, the difference of the two curves is extended as a straight line. Levels have Kumagai and Oba's correction (Phys. Rev. B 89, 195205), and count from that method's own band edges. The ions beyond the cell are added, as a second vibration that a point charge displaces, to the relaxation energies, Huang–Rhys factors, light, barriers and cross-sections. Cross-sections follow Alkauskas, Yan and Van de Walle (Phys. Rev. B 90, 075202), on each method's anharmonic curves. All take HSE06's electron–phonon coupling with the bands within 26 meV of the edge, uncorrected for the cell's charge, and a point charge's Sommerfeld factor at HSE06's harmonic mean mass. That analysis is by our own code. There is no spin–orbit coupling, dispersion term, vibrational entropy or narrowing of the gap by vibrations.", "lab_check": {"result": "This kind missed most of the marks that were set before it was compared with measurements. Only its levels passed. The figures are HSE06's, mostly for Si, Ge and GaN, and no gate oxide or silicon nitride was checked.", "levels": "Passed in HSE06 and DD-r²SCAN, and missed in the other two. 55 of 57 were found, and missed by 0.13 eV on average (10% of the gap), and by up to 0.67. DD-r²SCAN's missed by 0.13, HISS's by 0.18 and r²SCAN's by 0.28. Differences within a host missed by 0.14 eV, which is 90% of their mean size, though those over 0.2 eV had the right sign in 93% of pairs. The only three in oxides (Ga₂O₃ and ZnO) were all about 0.4 eV too shallow (34 to 71% of their depth). HSE06's gaps of GaN and AlN are 8% too narrow, and the other hybrids' 5 to 16% too wide. Oxides' gaps may be further off.", "relaxation_energies": "Missed. 20 were too large by 0.17 eV on average (53% of the measured mean), as an offset and not a factor, and the other hybrids' were larger still. In GaN about 0.07 eV of that comes from how the measured ones are defined. Changes within a host were good to 28%, and those over 0.1 eV had the right sign in 96% of pairs. Ten phonon energies were 37% too low, largely as they leave out the ions beyond the cell.", "light": "Missed. All 16 energies were too low, by 0.45 eV on average (17%; DD-r²SCAN's missed by 12% and HISS's by 11%) and by up to 1.3 in ZnO, though changes over 0.2 eV within a host all had the right sign. Ten widths in GaN were within 11% on average, but their order was unreliable.", "cross_sections": "Missed badly. 30 of 44 got a value. The 16 that release under three times their relaxation energy were off by a median factor of 10, and by up to 10⁵. The other 14 were off by a median factor of about 6,000, and by up to 10¹⁰ or more, nearly all too low, as were all 7 at attractive centres.", "barriers": "Missed. The cross-sections' own had a value for only 11, which missed by 0.02 eV on average, or as much as their size. Of the 16 classical barriers on the curves, 8 were under 0.1 eV, and the rest were 0.12 to 2.3 eV. So a high barrier or a small cross-section here doesn't show that the real capture is slow."}, "known_error": "A random sample, of 69 levels of 25 defects, was repeated in HSE06 in a cell about twice as large, at one k-point. In gaps over 2 eV the levels moved by 0.3% of the gap on average, the relaxation energies by 1.5% of their mean and the barriers by 5% of theirs. In narrower gaps those were 1.3%, 7% and 27%, the last mostly in a few cases. Cross-sections typically moved under twofold, but at worst by over 10⁵ (in Ge). By the later, fuller set of those repeats, about one in nine distances between the minima, and one in seven Huang–Rhys factors, moved by 10% or more. Searching 26 crossings in all coordinates changed their barriers by about 20% of their mean, and lowered 5 by over 0.1 eV. In a small cell, VASP's HSE06 repeated 172 sums of the two relaxation energies to 0.3% of their mean in the wider gaps, and to 0.5% in the narrower. In one more it ended in another electronic state, and was 55% higher. A barrier that rests on an extended curve is rough. Searching 61 defects again, with three times the random moves, found a lower state at 7 of their 183 stable charges (4%).", "definitions": "Q is the mass-weighted distance along the straight line from the higher charge's minimum (x = 0) to the lower's (x = 1). A charge's relaxation energy is its energy at the other's structure above its own minimum. Its phonon energy is from the cell's curvature along Q about that minimum, and its Huang–Rhys factor counts the phonons in its relaxation. A barrier on the curves is the least classical energy at which the two states meet, with the carrier at its band's edge. Tunnelling or a crossing off the line can make a real activation energy far lower, and a repulsive centre's field adds to it. Marcus's is (released − λ)²/4λ, for the mean relaxation energy λ, where the two are within twofold. A capture is inverted if it releases more than the final charge's relaxation energy. Light's energies are vertical ones, between the level and that band's edge. They're given where they lie in the gap and both charges keep the carrier on the defect, and don't show that it glows. A width is at half height, for a Gaussian. It takes one vibration along the line for all those in the cell, and so is narrower than they would give wherever soft and stiff ones both take part. A cross-section is for direct capture by many phonons alone, into one final structure, and is the coefficient over √(3kT/m), with the density-of-states mass. It leaves out capture through excited or hydrogen-like states, other vibrations, Auger capture and light, so a real one can be far larger. The carrier is taken to be in its band, though many oxides trap holes by themselves. A host's atom between the sites, with an empty site beside it, has sometimes just swung aside by about 1 Å, with its bonds whole. A small v is a vacancy.", "notes_with_values_in_HSE06_unless_they_name_another_method": ["Some of these results are doubtful; see the notes after them."], "band_gap_eV": {"HSE06": 5.59, "DD-r²SCAN": 6.65, "HISS": 6.62, "r²SCAN": 4.91}, "level_above_valence_band_eV": {"HSE06": 5.49, "DD-r²SCAN": 6.14, "HISS": 6.13, "r²SCAN": 4.95}, "distance_between_the_minima_u½Å": {"HSE06": 1.29, "DD-r²SCAN": 1.32, "HISS": 1.29, "r²SCAN": 1.33}, "longest_move_of_an_atom_Å": {"HSE06": 0.08, "DD-r²SCAN": 0.09, "HISS": 0.08, "r²SCAN": 0.09}, "part_of_each_relaxation_energy_from_ions_beyond_the_cell_eV": 0.2, "states": [{"charge": -1, "net_spin_μB": 1, "structure_in_HSE06": "One Zr lies on a 4-fold site of Al, with 5 N at 2.10 to 2.78 Å. One Zr lies 0.49 Å from a 4-fold site of Al, with 5 N at 2.11 to 2.62 Å. Those two atoms are 2.79 Å apart.", "relaxation_energy_eV": {"HSE06": 0.56, "DD-r²SCAN": 0.59, "HISS": 0.6, "r²SCAN": 0.55}, "phonon_energy_meV": {"HSE06": 43, "DD-r²SCAN": 44, "HISS": 45, "r²SCAN": 41}, "Huang_Rhys_factor": {"HSE06": 10.0, "DD-r²SCAN": 11.0, "HISS": 11.0, "r²SCAN": 10.0}}, {"charge": -2, "net_spin_μB": 0, "structure_in_HSE06": "One Zr lies on a 4-fold site of Al, with 5 N at 2.13 to 2.73 Å and 1 Zr at 2.73 Å. One Zr lies 0.56 Å from a 4-fold site of Al, with 5 N at 2.09 to 2.62 Å. Those two atoms are 2.73 Å apart.", "relaxation_energy_eV": {"HSE06": 0.53, "DD-r²SCAN": 0.57, "HISS": 0.57, "r²SCAN": 0.52}, "phonon_energy_meV": {"HSE06": 41, "DD-r²SCAN": 42, "HISS": 44, "r²SCAN": 39}, "Huang_Rhys_factor": {"HSE06": 9.8, "DD-r²SCAN": 10.0, "HISS": 10.0, "r²SCAN": 9.9}}], "electron_capture": {"reaction": "Zr_Al–Zr_Al(-1) + e⁻ → Zr_Al–Zr_Al(-2)", "centre": "repulsive", "energy_released_eV": {"HSE06": 0.1, "DD-r²SCAN": 0.51, "HISS": 0.48, "r²SCAN": -0.04}, "barrier_on_the_curves_eV": {"HSE06": 0.09, "DD-r²SCAN": 0.0, "HISS": 0.0}, "Marcus's_barrier_eV": {"HSE06": 0.09, "DD-r²SCAN": 0.0, "HISS": 0.0, "r²SCAN": 0.16}, "absorbed_light_that_frees_the_carrier_eV": {"HSE06": 0.66, "DD-r²SCAN": 1.1, "HISS": 1.09, "r²SCAN": 0.5}, "doubts_on_the_cross_section": "With the coupling at Zr_Al–Zr_Al(-1) instead, HSE06 gives 7.8e-21 cm².", "direct_multiphonon_cross_section_at_300_K_cm²": {"HSE06": 3e-22, "DD-r²SCAN": 8.8e-21, "HISS": 7.7e-21, "r²SCAN": 1.5e-23}, "its_range_among_the_hybrids_in_decades": 1.5, "in_HSE06": {"coupling_eV_per_u½Å": 0.0007, "coupling_taken_at": "Zr_Al–Zr_Al(-2)", "Sommerfeld_factor_at_300_K": 0.0077, "coefficient_at_300_K_cm³_per_s": 6.5e-15, "cross_section_cm²": {"150 K": 3.9e-23, "450 K": 8.9e-22}, "its_activation_energy_near_300_K_eV": 0.07}}, "hole_capture": {"reaction": "Zr_Al–Zr_Al(-2) + h⁺ → Zr_Al–Zr_Al(-1)", "centre": "attractive", "energy_released_eV": {"HSE06": 5.49, "DD-r²SCAN": 6.14, "HISS": 6.13, "r²SCAN": 4.95}, "barrier_rests_on_an_extended_curve_in": "HSE06, DD-r²SCAN, HISS and r²SCAN", "barrier_on_the_curves_eV": {"HSE06": "over 2.5", "DD-r²SCAN": "over 2.5", "HISS": "over 2.5", "r²SCAN": "over 2.5"}, "Marcus's_barrier_eV": {"HSE06": "over 2.5", "DD-r²SCAN": "over 2.5", "HISS": "over 2.5", "r²SCAN": "over 2.5"}, "emitted_light_eV": {"HSE06": 4.93, "DD-r²SCAN": 5.55, "HISS": 5.53, "r²SCAN": 4.4}, "its_width_at_0_K_eV": {"HSE06": 0.46, "DD-r²SCAN": 0.47, "HISS": 0.48, "r²SCAN": 0.45}, "doubts_on_the_cross_section": "In HSE06 the capture releases over three times its relaxation energy, where one vibration gives far too little, and other routes usually take over. The coupling along the line is very weak, as it is where symmetry forbids it, so other vibrations, or a band just past the edge, may carry the capture. An attractive centre often captures much faster through its hydrogen-like states.", "direct_multiphonon_cross_section_at_300_K_cm²": {"HSE06": "under 1e-24", "DD-r²SCAN": "under 1e-24", "HISS": "under 1e-24", "r²SCAN": "under 1e-24"}, "in_HSE06": {"coupling_eV_per_u½Å": 0.0011, "coupling_taken_at": "Zr_Al–Zr_Al(-1)", "Sommerfeld_factor_at_300_K": 32.0}}, "agreement_between_methods": {"the_level_lies": {"in the gap's upper half": "HSE06, DD-r²SCAN and HISS", "outside the gap": "r²SCAN"}, "the_lower_barrier_on_the_curves_is": {"the electron's": "HSE06, DD-r²SCAN, HISS and r²SCAN"}, "the_electron's_capture_is": {"not inverted": "HSE06, DD-r²SCAN, HISS and r²SCAN"}, "the_hole's_capture_is": {"inverted": "HSE06, DD-r²SCAN, HISS and r²SCAN"}, "range_of_λ_among_the_hybrids_as_percent_of_its_mean": 7}, "atoms_in_HSE06": {"orbital_that_takes_the_carrier": "By Löwdin's projections at x = 0.5 and one k-point, which can make like atoms differ, it has 40% on Zr2 (mostly d) and 24% on Zr1 (mostly d), and 2% on the half of the atoms that is furthest from the defect.", "bonds_and_near_distances_that_change_most_Å_from_-1_to_-2": ["N7–Zr2 2.386 → 2.471", "N5–Zr1 2.184 → 2.248", "N8–Zr1 2.784 → 2.731", "N3–Zr2 2.112 → 2.157", "N4–Zr2 2.113 → 2.157", "N2–Zr1 2.096 → 2.130"], "columns": "atom | place at x = 0, in Å from the defect's middle | move to x = 1, in Å | moments at x = 0 and 1, in μB | Bader charges likewise", "nearest_atoms": ["Zr1 | 0.00 -0.88 -1.08 | 0.00 0.04 -0.06 | 0.19 0.00 | 1.73 1.53", "Zr2 | 0.00 0.88 1.08 | 0.00 -0.05 -0.06 | 0.35 0.00 | 1.70 1.46", "N1 | -1.78 -1.87 -1.56 | -0.02 -0.02 -0.01 | 0.01 0.00 | -2.35 -2.39", "N2 | 1.78 -1.87 -1.56 | 0.02 -0.02 -0.01 | 0.01 0.00 | -2.35 -2.39", "N3 | -1.80 1.98 0.92 | -0.01 0.02 0.02 | 0.03 0.00 | -2.37 -2.40", "N4 | 1.80 1.98 0.92 | 0.01 0.02 0.01 | 0.03 0.00 | -2.37 -2.40", "N5 | 0.00 -1.23 1.07 | 0.00 -0.03 -0.01 | 0.03 0.00 | -2.22 -2.23", "N6 | 0.00 1.26 -1.51 | 0.00 0.04 -0.05 | 0.04 0.00 | -2.42 -2.45", "N7 | 0.00 0.92 3.47 | 0.00 0.00 0.02 | 0.01 0.00 | -2.39 -2.41", "N8 | 0.00 -0.84 -3.87 | 0.00 0.00 -0.01 | 0.00 0.00 | -2.48 -2.49"]}, "curves_in_HSE06": {"columns": "x | Q in u½Å | the cell's energy in eV above its own minimum, of Zr_Al–Zr_Al(-1) | of Zr_Al–Zr_Al(-2). Brackets mark a point that the curve leaves out, as one charge's electrons are changing their state there or before it, and a dash one that wasn't obtained.", "points": ["-2.72 | -3.51 | 2.585 | (3.907)", "-1.98 | -2.55 | 1.394 | (2.733)", "-1.29 | -1.66 | 0.598 | 1.684", "-0.62 | -0.80 | 0.140 | 0.864", "0.00 | 0.00 | 0.000 | 0.333", "0.25 | 0.32 | 0.023 | 0.188", "0.50 | 0.64 | 0.090 | 0.084", "0.75 | 0.97 | 0.203 | 0.021", "1.00 | 1.29 | 0.361 | 0.000", "1.65 | 2.12 | (0.899) | 0.141", "2.33 | 3.00 | – | 0.600", "3.03 | 3.91 | – | 1.398", "3.77 | 4.86 | – | 2.596"]}, "host_crystal": {"primitive_cell_Å": ["3.1071 0.0000 0.0000", "-1.5536 2.6908 0.0000", "0.0000 0.0000 4.9789"], "supercell_matrix": [[-4, 0, 0], [1, -2, 2], [2, 5, 0]], "nearest_image_Å": 12.4, "means_over_directions_in_r²SCAN": {"optical_permittivity": 4.24, "static_permittivity": 8.23, "mean_longitudinal_optical_phonon_meV": 113}, "masses_of_one_band_and_valley_in_HSE06": {"electron": {"density_of_states": 0.3, "harmonic_mean": 0.3}, "hole": {"density_of_states": 1.6, "harmonic_mean": 0.64}}}, "notes_on_the_results": {"notes_with_values_in_HSE06_unless_they_name_another_method": ["In r²SCAN the level lies outside the gap, so one of the two charges would give up its carrier to a band."]}, "run_times": ["HSE06 relaxation and search for lower electronic states in our DFT code, 3 runs (160 atoms): 29 to 35 s each on one H100.", "HSE06 in our DFT code: both charges' relaxations, the points of both curves, and the searches for lower electronic states (160 atoms): 191 s on one H100.", "HSE06 relaxation of the perfect supercell, and band edges in the primitive cell, in our DFT code (160 atoms): 16 s on one H200.", "HSE06 electron–phonon couplings with the band edges in our DFT code (160 atoms): 87 s on one H100.", "DD-r²SCAN in our DFT code: both charges' relaxations, the points of both curves, and the searches for lower electronic states (160 atoms): 225 s on one H100.", "DD-r²SCAN relaxation of the perfect supercell, and band edges in the primitive cell, in our DFT code (160 atoms): 17 s on one H200.", "HISS in our DFT code: both charges' relaxations, the points of both curves, and the searches for lower electronic states (160 atoms): 262 s on one H100.", "HISS relaxation of the perfect supercell, and band edges in the primitive cell, in our DFT code (160 atoms): 34 s on one H200.", "r²SCAN in our DFT code: both charges' relaxations, the points of both curves, and the searches for lower electronic states (160 atoms): 736 s on 32 vCPUs (Intel Xeon 6975P-C).", "r²SCAN relaxation of the perfect supercell, and band edges in the primitive cell, in our DFT code (160 atoms): 12 s on one H200."]}